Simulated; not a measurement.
{"formula": "LaTaO4", "space_group": "P2/c", "property": "infrared spectrum", "method": {"name": "r²SCAN, from the harmonic vibrations at Γ and the Born charges", "program": "dft", "known_error": "In our tests of r²SCAN on 200 measured infrared and Raman lines of 41 crystals, half of the frequencies were within 1.6% and nine in ten within 7%, soft ones worst, but no intensity was compared with a measurement."}, "notes": ["By symmetry, the optical modes are 8Ag + 10Bg, seen in Raman spectra alone; and 7Au + 8Bu, seen in infrared spectra alone.", "Only a few kinds of bond are examined in naming a mode's motion, so it may also stretch others.", "The lines are at their harmonic, transverse frequencies. Stability away from Γ wasn't calculated. Intensities are areas, averaged over directions and for a mole of the formula as it's written. A relative one has the largest as 100, and is null where symmetry forbids the line. Brackets give the direction of the field that is absorbed. Only the main shares of the kinetic energy are given.", "The values leave out spin–orbit coupling.", "The remaining notes are on the crystal's structure and ground state.", "In a wide-gap oxide of Ti, V, Nb, Ta, Mo or W, the gap in r²SCAN is typically 0 to 15% below the measured edge of absorption, by our tests."], "values": {"infrared_active_lines": 15, "strongest_line_cm-1": 631, "its_intensity_km_per_mol": 1294, "total_intensity_km_per_mol": 6341, "highest_polar_longitudinal_frequency_cm-1": 817, "lines": [{"frequency_cm-1": 102, "symmetry": "Bg", "relative_intensity": null, "raman_active": true, "kinetic_energy": "Ta 57%, La 39%"}, {"frequency_cm-1": 114, "symmetry": "Ag", "relative_intensity": null, "raman_active": true, "kinetic_energy": "Ta 49%, La 37%"}, {"frequency_cm-1": 123, "symmetry": "Bg", "relative_intensity": null, "raman_active": true, "kinetic_energy": "La 82%, Ta 16%"}, {"frequency_cm-1": 137, "symmetry": "Au (∥ b)", "relative_intensity": 8, "raman_active": false, "kinetic_energy": "La 63%, Ta 32%"}, {"frequency_cm-1": 139, "symmetry": "Bu (⊥ b)", "relative_intensity": 5, "raman_active": false, "kinetic_energy": "La 56%, Ta 27%, O 16%"}, {"frequency_cm-1": 142, "symmetry": "Bg", "relative_intensity": null, "raman_active": true, "kinetic_energy": "O 51%, La 39%"}, {"frequency_cm-1": 156, "symmetry": "Bg", "relative_intensity": null, "raman_active": true, "kinetic_energy": "Ta 58%, O 29%"}, {"frequency_cm-1": 162, "symmetry": "Bu (⊥ b)", "relative_intensity": 32, "raman_active": false, "kinetic_energy": "La 46%, O 42%"}, {"frequency_cm-1": 181, "symmetry": "Ag", "relative_intensity": null, "raman_active": true, "kinetic_energy": "La 54%, O 35%"}, {"frequency_cm-1": 203, "symmetry": "Bu (⊥ b)", "relative_intensity": 3, "raman_active": false, "kinetic_energy": "O 84%"}, {"frequency_cm-1": 222, "symmetry": "Ag", "relative_intensity": null, "raman_active": true, "kinetic_energy": "O 76%, Ta 19%"}, {"frequency_cm-1": 250, "symmetry": "Ag", "relative_intensity": null, "raman_active": true, "kinetic_energy": "O 84%"}, {"frequency_cm-1": 252, "symmetry": "Au (∥ b)", "relative_intensity": 11, "raman_active": false, "kinetic_energy": "O 97%"}, {"frequency_cm-1": 256, "symmetry": "Bg", "relative_intensity": null, "raman_active": true, "kinetic_energy": "Ta 44%, O 32%, La 23%"}, {"frequency_cm-1": 257, "symmetry": "Bu (⊥ b)", "relative_intensity": 20, "raman_active": false, "kinetic_energy": "O 79%, La 16%"}, {"frequency_cm-1": 288, "symmetry": "Bu (⊥ b)", "relative_intensity": 52, "raman_active": false, "kinetic_energy": "O 71%, Ta 25%", "motion": "stretches Ta–O"}, {"frequency_cm-1": 306, "symmetry": "Bg", "relative_intensity": null, "raman_active": true, "kinetic_energy": "O 96%"}, {"frequency_cm-1": 315, "symmetry": "Au (∥ b)", "relative_intensity": 0, "raman_active": false, "kinetic_energy": "O 98%"}, {"frequency_cm-1": 356, "symmetry": "Au (∥ b)", "relative_intensity": 60, "raman_active": false, "kinetic_energy": "O 89%"}, {"frequency_cm-1": 374, "symmetry": "Bg", "relative_intensity": null, "raman_active": true, "kinetic_energy": "O 95%"}, {"frequency_cm-1": 386, "symmetry": "Bu (⊥ b)", "relative_intensity": 53, "raman_active": false, "kinetic_energy": "O 92%"}, {"frequency_cm-1": 399, "symmetry": "Ag", "relative_intensity": null, "raman_active": true, "kinetic_energy": "O 99%"}, {"frequency_cm-1": 485, "symmetry": "Bg", "relative_intensity": null, "raman_active": true, "kinetic_energy": "O 99%", "motion": "stretches Ta–O"}, {"frequency_cm-1": 491, "symmetry": "Ag", "relative_intensity": null, "raman_active": true, "kinetic_energy": "O 99%", "motion": "stretches Ta–O"}, {"frequency_cm-1": 501, "symmetry": "Bu (⊥ b)", "relative_intensity": 79, "raman_active": false, "kinetic_energy": "O 90%", "motion": "stretches Ta–O"}, {"frequency_cm-1": 510, "symmetry": "Au (∥ b)", "relative_intensity": 5, "raman_active": false, "kinetic_energy": "O 99%"}, {"frequency_cm-1": 577, "symmetry": "Au (∥ b)", "relative_intensity": 48, "raman_active": false, "kinetic_energy": "O 96%", "motion": "stretches Ta–O"}, {"frequency_cm-1": 615, "symmetry": "Bg", "relative_intensity": null, "raman_active": true, "kinetic_energy": "O 98%", "motion": "stretches Ta–O"}, {"frequency_cm-1": 629, "symmetry": "Ag", "relative_intensity": null, "raman_active": true, "kinetic_energy": "O 96%", "motion": "stretches Ta–O"}, {"frequency_cm-1": 631, "symmetry": "Bu (⊥ b)", "relative_intensity": 100, "raman_active": false, "kinetic_energy": "O 92%", "motion": "stretches Ta–O"}, {"frequency_cm-1": 635, "symmetry": "Bg", "relative_intensity": null, "raman_active": true, "kinetic_energy": "O 93%", "motion": "stretches Ta–O"}, {"frequency_cm-1": 779, "symmetry": "Au (∥ b)", "relative_intensity": 14, "raman_active": false, "kinetic_energy": "O 99%", "motion": "stretches Ta–O"}, {"frequency_cm-1": 793, "symmetry": "Ag", "relative_intensity": null, "raman_active": true, "kinetic_energy": "O 97%", "motion": "stretches Ta–O"}]}, "structure": {"cell": {"a": 5.32, "b": 5.721, "c": 5.48, "beta": 96.62}, "sites": [["La", "2e", 0, 0.2339, 0.25], ["Ta", "2f", 0.5, 0.6817, 0.25], ["O", "4g", 0.2599, 0.102, 0.6156], ["O", "4g", 0.28, 0.4375, 0.9941]], "relaxed_in": "r²SCAN", "starting_structure": "a calculated one from the Alexandria database"}, "ground_state": {"method": "r²SCAN", "program": "dft", "energy_above_hull_meV_per_atom": 0, "magnetic_order": "none"}, "notes_on_the_results": {"notes": ["The Born charges, as means over directions and each element's atoms, are 4.47 for La, 5.51 for Ta and −2.50 for O. A line's dipole needn't follow from the mean Born charges, since their principal values run from −4.33 to −1.09 for O."]}, "run_times": {"this_property": ["r²SCAN DFPT Γ-point phonons, permittivity and Born charges with their ground state (12 atoms, 60 k-points, further k-points of its own for the field's response): 19 s on 16 vCPUs (AMD EPYC)."]}}